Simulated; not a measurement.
{"material": "amorphous Zr₇₇Zn₁₃Nb₅Te₅ oxide", "nominal_atomic_percent": {"Nb": 1.73, "O": 65.46, "Te": 1.73, "Zn": 4.49, "Zr": 26.6}, "how_its_cells_were_made": "The learned potential PET-MAD-S 1.6 cooled 6 melts of about 100 atoms (starting temperature 3600 to 4300 K) at 80 to 94 K/ps, with its pressure corrected to DFT's, to 45% of their starting temperature, and then to 300 K in a few ps. VASP, in r²SCAN+rVV10 without spin, then relaxed each glass's atoms and volume at 0 K. Springs kept the hot anions from pairing. So fast a quench leaves more disorder than a real glass has, and the composition may really crystallise or unmix.", "cell": "Number 1 of 6. One cell's values scatter about the glass's.", "atoms_in_the_cell": {"Nb": 2, "O": 65, "Te": 2, "Zn": 4, "Zr": 26}, "structure": {"method": "A learned potential's quench, last relaxed in r²SCAN+rVV10 by our DFT code.", "cubic_cell_side_angstrom": 10.711, "positions_angstrom": {"Nb": [[4.71, 5.89, 2.43], [4.01, 0.52, 0.44]], "O": [[10.32, 10.23, 0.64], [3.89, 9.93, 5.37], [9.28, 1.96, 1.06], [1.01, 3.27, 3.42], [8.68, 7.86, 2.77], [5.13, 4.03, 2.86], [1.22, 10.17, 6.91], [1.68, 8.9, 3.85], [4.35, 9.39, 0.07], [8.27, 0.35, 9.77], [6.94, 9.55, 0.77], [0.19, 4.14, 9.1], [9.01, 2.91, 4.12], [0.89, 2.35, 0.6], [4.04, 1.67, 4.21], [8.77, 5.46, 0.46], [5.42, 0.86, 1.66], [1.73, 2.36, 6.65], [6.27, 9.6, 8.01], [6.48, 2.51, 7.61], [2.9, 7.28, 9.94], [3.51, 7.43, 2.5], [5.05, 4.83, 7.9], [2.86, 3.59, 8.98], [10.52, 7.88, 8.21], [1.76, 0.82, 4.37], [6.68, 7.22, 6.43], [0.39, 4.83, 1.19], [3.32, 1.01, 9.4], [2.47, 5.95, 7.94], [3.5, 5.21, 0.84], [3.78, 8.81, 7.61], [6.13, 6.06, 1.28], [0.59, 7.67, 1.11], [8.19, 3.49, 9.39], [2.93, 5.04, 3.34], [6.62, 2.09, 3.96], [6.8, 4.06, 5.66], [3.34, 2.38, 1.14], [8.23, 0.25, 2.69], [7.18, 3.15, 1.38], [0.33, 6.27, 3.66], [0.09, 1.08, 8.86], [10.06, 0.27, 5.1], [2.33, 10.58, 1.24], [4.14, 3.84, 5.62], [8.72, 5.33, 3.35], [8.22, 8.3, 9.34], [8.97, 5.66, 5.96], [1.41, 7.58, 6.06], [4.06, 6.97, 5.37], [9.17, 10.22, 7.54], [6.65, 0.26, 5.85], [5.35, 3.98, 10.21], [6.16, 5.92, 3.97], [7.93, 5.69, 8.33], [5.79, 1.19, 9.91], [10.23, 3.56, 6.61], [9.21, 8.22, 5.62], [5.67, 6.76, 9.62], [6.52, 8.69, 4.29], [1.5, 4.82, 5.53], [1.41, 9.31, 9.61], [4.29, 1.42, 7.07], [8.6, 1.82, 6.7]], "Te": [[0.06, 0.95, 1.72], [3.23, 10.57, 3.75]], "Zn": [[3.11, 10.67, 7.3], [5.18, 3.01, 1.26], [1.66, 1.95, 9.56], [7.26, 9.21, 2.59]], "Zr": [[5.55, 8.99, 6.11], [2.46, 2.91, 4.81], [2.27, 8.54, 0.63], [8.25, 1.01, 4.55], [2.27, 6.83, 4.33], [0.34, 9.17, 5.37], [7.03, 5.17, 10.17], [8.24, 3.92, 7.23], [6.21, 8.69, 9.85], [1.42, 4.28, 7.55], [9.96, 6.52, 1.89], [5.5, 2.25, 5.63], [7.9, 7.05, 4.48], [10.03, 9.74, 9.34], [7.39, 0.95, 0.81], [8.71, 7.39, 7.54], [10.28, 4.52, 4.64], [10.62, 1.26, 6.88], [4.74, 2.55, 8.74], [7.41, 0.61, 7.96], [2.11, 3.96, 1.72], [5.27, 5.54, 6.05], [7.19, 3.93, 3.28], [2.02, 7.99, 8.07], [9.82, 3.71, 10.66], [3.87, 5.55, 9.49]]}}, "density": {"method": "The volume that VASP's r²SCAN+rVV10 gave after the learned potential's quench.", "known_error": "It was 4% from the measured density (root mean square) in 45 oxide glasses and dense films.", "g_per_cm3": 5.56}, "thermal_conductivity": {"method": "Calculated by the harmonic theory of Allen and Feldman, in r²SCAN+rVV10 without spin, by our plane-wave PAW DFT code. That relaxed the cell's atoms again at its volume, to 0.003 eV/Å, and found its force constants by perturbation theory, at 500 eV and Γ. They were interpolated to 4×4×4 wavevectors, with the long-ranged forces of the Born charges. A mode's diffusivity sums its couplings to the others by the heat flux, and we gave that sum's delta function a Gaussian's standard deviation of 1.1 meV, which is four spacings of the lower half of the modes. The modes have Bose–Einstein statistics, and the structure is frozen at every temperature. Anharmonicity, the long free paths of sound waves, any electrons' heat and a film's interfaces are left out.", "known_error": "It usually reads low, and it failed its check on films. For about 55 bulk oxide glasses at room temperature, it gave a median 0.8 of the measured value, and 0.65 to 1.1 for eight in ten. About a quarter of those were measured as diffusivities, which we multiplied by our own heat capacities. For 19 oxide and nitride films the median was 0.8 too, but that range was 0.5 to 1.6, and it predicted the changes between one laboratory's films no better than assuming none. In–Zn and In–Ga–Zn oxides read 0.45 to 0.75, and no oxide of Hf or Zr could be checked. Other temperatures are nearly unchecked, and the cold values can be much lower still, as Si₃N₄'s was at 100 K.", "at_300_k_w_per_m_k": 1.04, "along_x_y_and_z_at_300_k_w_per_m_k": [1.16, 0.993, 0.965], "by_temperature_w_per_m_k": {"100 K": 0.519, "150 K": 0.728, "200 K": 0.872, "250 K": 0.971, "300 K": 1.04, "400 K": 1.12, "500 K": 1.17, "600 K": 1.19}}, "dielectric_response": {"method": "Perturbation theory in r²SCAN+rVV10 by our DFT code, on a shifted 2×2×2 mesh, with the ions' part from the harmonic modes at Γ. One soft mode can dominate that part in a cell.", "known_error": "These weren't themselves checked against measurements. In 356 oxide cells both constants were a median 2% above those of a method in VASP, whose static constant erred by about 25% against measured oxides. That one was 1.6 to 1.8 times too high for five of nine films with much La or Zr, and only 0.4 to 0.6 of the four highest measured constants, those of Nb₂O₅, SrTa₂O₆, LaLuO₃ and a bismuth borate.", "electronic_dielectric_constant": 4.79, "static_dielectric_constant": 37.1, "mean_born_charges_e": {"Nb": 5.95, "O": -2.55, "Te": 4.37, "Zn": 2.22, "Zr": 5.23}}, "run_times": ["r²SCAN+rVV10 relaxation, perturbation theory with a field and Allen–Feldman sums in our DFT code (99 atoms): 570 s on 16 vCPUs (AMD EPYC)."]}